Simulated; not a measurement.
{"formula": "Ag3Al4", "space_group": "R-3m", "property": "optical response and colour of a metal", "method": {"name": "r²SCAN", "program": "dft", "known_error": "In our tests on 21 metals, its reflectance near 633 nm missed the measured one by 4 percentage points in the median, but by 19 to 28 in copper, TiN and AuAl₂, and in an earlier test by 38 in VN."}, "notes": ["The spectrum is that of independent particles, without local fields or spin–orbit coupling. The free electrons' damping isn't calculated, but taken as 0.1 eV. The transitions between bands are smeared by 0.1 eV, and their lifetimes, which would smooth peaks and dips, are left out.", "A reflectance is a flat surface's at normal incidence, and the colour is that of its mirror reflection in daylight. They and ε are means over polarisations. The film is free-standing and has that mean ε, and the sunlight is AM1.5G. The sphere is far smaller than the wavelength, and a value for a range is a mean over photon energy.", "r²SCAN puts the filled d bands of Ag too high, so any transitions from them begin too low, in a true metal by some tenths of an eV.", "The lowest plasmon is taken as the first energy at which ε₁ rises through zero with an ε₂ under 2, or under 5 if that zero is sharp. The strongest peak of energy loss can lie far higher. Over 8 eV ε₁ often grazes zero, so the plasmon can be many eV wide, and another zero could have counted. Its energy hasn't been tested against measurement."], "structure": {"cell": {"a": 2.934, "c": 46.369}, "sites": [["Ag", "3a", 0, 0, 0], ["Ag", "6c", 0, 0, 0.1411], ["Al", "6c", 0, 0, 0.2862], ["Al", "6c", 0, 0, 0.4282]], "relaxed_in": "r²SCAN", "starting_structure": "a calculated one from the Alexandria database"}, "values": {"unscreened_plasma_energy_of_free_electrons_eV": 7.24, "least_unscreened_plasma_energy_over_polarisations_eV": 5.85, "polarisation_of_plasmon_and_onset": "across c", "lowest_plasmon_eV": 11.44, "interband_onset_eV": null, "reflectance_percent": {"450 nm": 78, "550 nm": 78, "633 nm": 78, "650 nm": 78}, "permittivity_at_633_nm": {"ε1": -26, "ε2": 27}, "interband_ε2": {"0.5 eV": 143, "0.75 eV": 59, "1 eV": 45, "1.25 eV": 46, "1.5 eV": 44, "2 eV": 26, "3 eV": 10, "5 eV": 2.7}, "plasmonic_quality_−ε1/ε2_at_633_nm": 0.94, "colour_CIELAB": {"L*": 91, "a*": 0, "b*": -1, "C*": 1}, "sunlight_absorbed_by_an_opaque_piece_percent": 20, "daylight_through_a_10_nm_film_percent": 13, "width_of_hyperbolic_range_eV": 0.0, "absorption_of_a_small_sphere_in_water_um2_per_um3": {"400 to 700 nm": 7.2, "700 to 1350 nm": 2.1}, "mean_interband_ε2_from_800_to_2500_nm": 58}, "ground_state": {"method": "r²SCAN", "program": "dft", "energy_above_hull_meV_per_atom": 14, "magnetic_order": "none"}, "notes_on_the_results": {"notes": ["The free electrons' plasma energy is 7.24 eV (7.8 across c and 5.8 along c). The plasmon is given for light polarised across c, where the crystal conducts best. With the transitions between bands, the lowest plasmon lies at 11.44 eV, where that polarisation's ε₁ rises through zero and ε₂, with the free electrons' part, is 1.0.", "For light polarised across c, the ε₂ of the transitions between bands is already over 1 at 0.3 eV, the lowest energy that is looked at, so no onset is given. A clear window, in which it stays under 1 just above the plasmon, is looked for only where the plasmon lies under 5 eV.", "At 633 nm, by axis, ε is −30 + 24i across c and −16 + 34i along c. Depending on the polarisation, it reflects 81% across c and 71% along c, a contrast of 10 points.", "The absorption of a small sphere of it in water has no strong, clear peak between 0.5 and 5 eV, but rises to 143 μm² per μm³ by 5 eV. The sphere's plasmon needs ε₁ near −3.5 and a small ε₂.", "From 1.03 eV to 1.44 eV, ε₁ is negative for one polarisation and positive for another. But to count as hyperbolic it has to be larger in size than ε₂ in both, and no such range is 0.05 eV wide. Within that stretch it comes nearest at 1.16 eV, where ε is −58 + 53i across c and 8.6 + 43i along c."]}, "run_times": {"this_property": ["r²SCAN single point with independent-particle optics (7 atoms, 625 k-points, 35 empty bands): 5.5 min on 4 vCPUs (AMD EPYC)."]}}